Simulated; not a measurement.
{"material": "amorphous Si₀.₆Al₀.₄O₁.₈ on InAs", "family": "amorphous insulators on silicon, germanium and other cubic channels", "design": {"channel": "InAs", "host": "Si", "guest": "Al", "share": 0.4, "nitrogen": 0}, "what": "one periodic stack of amorphous Si₀.₆Al₀.₄O₁.₈ and InAs(001), with two interfaces", "formula": "Al26In48As40O129Si39", "method": "A stack is periodic, with two abrupt interfaces on InAs(001), and has no native oxide, interlayer, hydrogen or fixed charge. Both of the channel's faces end in In. The insulator has just enough extra anions to take the electrons of the faces' cut bonds. The insulator was melted and quenched between the faces by the learned potential PET-MAD, with every mass set to 25 u, under restraints that keep the channel whole, its back bonds free of anions, the anions apart and the film unpolarised. Then r²SCAN relaxed it for up to about eight steps at one k-point, with the channel's inner planes held, and lined up the two sides by the potentials at their atoms. The insulator's edges are medians over 6 cells of the glass alone, which PET-MAD quenched and r²SCAN relaxed. They are from PBE0 with 1/ε∞ of exact exchange, in one snapshot of PET-MAD's zero-point and 300 K vibrations. The channel's edges are HSE06's at r²SCAN's lattice, with the valence edge raised as spin–orbit coupling raises r²SCAN's. The code is our DFT code, but for the channel's lattice and spin–orbit shift and the glass's ε∞, which are VASP's.", "check_against_measurements": {"summary": "This method failed its check, against internal photoemission from one group on 12 channels and photoemission from seven groups on silicon. Between channels, a change in the insulator's conduction edge over the channel's valence edge was 0.68 eV off (root mean square), where 0.5 was allowed and predicting no change gives 0.70. A change of insulator was 0.69 eV off for electrons, against 0.64, and 0.87 for holes, against 0.92. Without silica, both were about twice as far off as predicting no change. Against internal photoemission, the conduction edges of insulators other than silica lay 0.5 eV too low on silicon, on average, and 0.5 eV too high on germanium. Barriers for holes were 0.7 eV too high on average, and Al₂O₃'s and HfO₂'s on silicon 0.9 to 2.3 eV too high. Nine of the alloy channels weren't compared, SiGe among them. The channel's gap, which the barrier for electrons subtracts, is unchecked, as are the density, the permittivity and the bonds.", "properties": {}}, "caveats": ["The potential feels no long-range field, and it sets where the ions near the interface end up, and so the interface's dipole. Melting eight pairs again in r²SCAN moved their mean barriers by up to 0.7 eV, and the standard errors leave that out.", "A stack has a gap if r²SCAN gives it over 0.3 eV at its one k-point. The others are averaged in, and the mean is unsound if they are the majority.", "By our own rule, a cell is partly crystallised if its cations' strongest Bragg peak is over half a perfect crystal's. Glassy ones have 0.15 to 0.4 of it, and some lie between.", "The hybrid's gaps of these glasses can miss those of real films by about 2 eV either way. Silica's is 9.9 eV against a measured 8.9 (Afanas'ev and Stesmans, 2000)."], "this_stack": {"electron_barrier_ev": 4.794, "hole_barrier_ev": 3.676, "r2scan_gap_at_one_k_point_ev": 1.09}, "mean_of_all_stacks": {"electron_barrier_ev": 5.133, "hole_barrier_ev": 3.338, "percent_with_a_gap": 90.0}, "partly_crystallised": false, "strongest_bragg_peak_of_the_cations": 0.136, "mean_atom_of_the_channel_faces": {"bonds_to_insulator_anions": 2.375, "bonds_to_insulator_cations": 0.375, "bonds_along_the_face": 0.0, "share_with_under_four_bonds": 0.062}, "largest_force_left_ev_angstrom": 0.041, "quench_ps": 13.8, "structure_from_learned_potential": {"lattice_angstrom": [[12.219, 0.0, 0.0], [0.0, 12.219, 0.0], [0.0, 0.0, 33.999]], "sites_fractional": [["In", 0.984, 0.9868, 0.4291], ["In", 0.2719, 0.2542, 0.4378], ["In", 0.9963, 0.5062, 0.4423], ["In", 0.2342, 0.7251, 0.4515], ["In", 0.5324, 0.026, 0.4622], ["In", 0.7573, 0.2639, 0.4483], ["In", 0.5107, 0.4851, 0.4351], ["In", 0.7536, 0.8175, 0.455], ["As", 0.1236, 0.3736, 0.4025], ["As", 0.3882, 0.1075, 0.4035], ["As", 0.1335, 0.8604, 0.4017], ["As", 0.3755, 0.6256, 0.4049], ["As", 0.644, 0.3696, 0.3946], ["As", 0.8525, 0.1258, 0.3981], ["As", 0.6167, 0.8933, 0.4034], ["As", 0.8597, 0.6433, 0.41], ["In", 0.9959, 0.2455, 0.3589], ["In", 0.253, 0.9987, 0.3587], ["In", 0.9947, 0.743, 0.3593], ["In", 0.2509, 0.5013, 0.3584], ["In", 0.4978, 0.2451, 0.3588], ["In", 0.7414, 0.9942, 0.3546], ["In", 0.5011, 0.7529, 0.3599], ["In", 0.7601, 0.5122, 0.3577], ["As", 0.125, 0.125, 0.3145], ["As", 0.375, 0.375, 0.3145], ["As", 0.125, 0.625, 0.3145], ["As", 0.375, 0.875, 0.3145], ["As", 0.625, 0.125, 0.3145], ["As", 0.875, 0.375, 0.3145], ["As", 0.625, 0.625, 0.3145], ["As", 0.875, 0.875, 0.3145], ["In", 0.0, 0.0, 0.2695], ["In", 0.25, 0.25, 0.2695], ["In", 0.0, 0.5, 0.2695], ["In", 0.25, 0.75, 0.2695], ["In", 0.5, 0.0, 0.2695], ["In", 0.75, 0.25, 0.2695], ["In", 0.5, 0.5, 0.2695], ["In", 0.75, 0.75, 0.2695], ["As", 0.125, 0.375, 0.2246], ["As", 0.375, 0.125, 0.2246], ["As", 0.125, 0.875, 0.2246], ["As", 0.375, 0.625, 0.2246], ["As", 0.625, 0.375, 0.2246], ["As", 0.875, 0.125, 0.2246], ["As", 0.625, 0.875, 0.2246], ["As", 0.875, 0.625, 0.2246], ["In", 0.0, 0.25, 0.1797], ["In", 0.25, 0.0, 0.1797], ["In", 0.0, 0.75, 0.1797], ["In", 0.25, 0.5, 0.1797], ["In", 0.5, 0.25, 0.1797], ["In", 0.75, 0.0, 0.1797], ["In", 0.5, 0.75, 0.1797], ["In", 0.75, 0.5, 0.1797], ["As", 0.125, 0.125, 0.1348], ["As", 0.375, 0.375, 0.1348], ["As", 0.125, 0.625, 0.1348], ["As", 0.375, 0.875, 0.1348], ["As", 0.625, 0.125, 0.1348], ["As", 0.875, 0.375, 0.1348], ["As", 0.625, 0.625, 0.1348], ["As", 0.875, 0.875, 0.1348], ["In", 0.0051, 0.0005, 0.0899], ["In", 0.2487, 0.2542, 0.0866], ["In", 0.0067, 0.4906, 0.0918], ["In", 0.2478, 0.7534, 0.0915], ["In", 0.4966, 0.0036, 0.0925], ["In", 0.7408, 0.2625, 0.0889], ["In", 0.5034, 0.4965, 0.0869], ["In", 0.7438, 0.7557, 0.0912], ["As", 0.115, 0.3771, 0.0376], ["As", 0.3939, 0.1337, 0.0446], ["As", 0.1258, 0.8743, 0.0457], ["As", 0.3791, 0.6392, 0.0477], ["As", 0.6367, 0.3867, 0.0365], ["As", 0.8834, 0.1425, 0.0474], ["As", 0.6202, 0.8852, 0.0474], ["As", 0.8906, 0.6356, 0.0559], ["In", 0.9486, 0.2811, 0.992], ["In", 0.27, 0.9918, 0.0086], ["In", 0.9951, 0.7515, 0.0003], ["In", 0.2283, 0.5393, 0.0055], ["In", 0.5479, 0.2157, 0.9959], ["In", 0.7611, 0.0088, 0.0093], ["In", 0.495, 0.7712, 0.9993], ["In", 0.7969, 0.5399, 0.9981], ["O", 0.0937, 0.2073, 0.7102], ["Al", 0.4317, 0.1578, 0.8915], ["O", 0.3171, 0.3599, 0.5209], ["O", 0.7802, 0.0114, 0.6827], ["Al", 0.1063, 0.3366, 0.7296], ["O", 0.4288, 0.1511, 0.5067], ["Si", 0.0764, 0.1002, 0.4984], ["Si", 0.2079, 0.8333, 0.618], ["O", 0.5906, 0.2459, 0.5813], ["O", 0.8919, 0.3499, 0.4726], ["O", 0.4935, 0.6261, 0.9565], ["O", 0.4463, 0.409, 0.5847], ["Si", 0.6895, 0.6643, 0.5802], ["O", 0.0365, 0.8209, 0.9425], ["Si", 0.2166, 0.5572, 0.8832], ["O", 0.9825, 0.7305, 0.597], ["O", 0.1467, 0.6682, 0.9789], ["O", 0.5002, 0.4533, 0.9167], ["Si", 0.9664, 0.8914, 0.9107], ["O", 0.7431, 0.5782, 0.8271], ["O", 0.2973, 0.9124, 0.639], ["O", 0.103, 0.9492, 0.7402], ["Al", 0.1528, 0.7384, 0.9328], ["O", 0.7686, 0.3447, 0.6177], ["Si", 0.4246, 0.1243, 0.7982], ["O", 0.3955, 0.8983, 0.9742], ["Si", 0.6771, 0.5023, 0.7969], ["Al", 0.2263, 0.1232, 0.9267], ["O", 0.3452, 0.4611, 0.9722], ["O", 0.4371, 0.652, 0.7282], ["O", 0.0251, 0.1257, 0.7797], ["Si", 0.4773, 0.4478, 0.6754], ["O", 0.0119, 0.8667, 0.8667], ["Al", 0.0958, 0.6807, 0.685], ["O", 0.0797, 0.3443, 0.5134], ["Al", 0.2353, 0.4969, 0.6739], ["Si", 0.9847, 0.8765, 0.5145], ["O", 0.9172, 0.9099, 0.635], ["Si", 0.6148, 0.6401, 0.9334], ["O", 0.987, 0.5931, 0.6665], ["O", 0.5102, 0.4466, 0.7219], ["Si", 0.4055, 0.44, 0.5413], ["O", 0.4518, 0.0342, 0.766], ["O", 0.9194, 0.2961, 0.8045], ["O", 0.4989, 0.2151, 0.9367], ["O", 0.6149, 0.1919, 0.4733], ["Al", 0.9321, 0.6093, 0.6161], ["O", 0.3113, 0.8206, 0.7109], ["Al", 0.0332, 0.1929, 0.6583], ["O", 0.3154, 0.9655, 0.5391], ["Si", 0.9829, 0.1403, 0.9023], ["O", 0.9009, 0.3172, 0.5533], ["O", 0.6447, 0.7, 0.6921], ["O", 0.8587, 0.4903, 0.8833], ["Si", 0.9527, 0.3802, 0.5142], ["O", 0.975, 0.4056, 0.7416], ["Al", 0.6352, 0.7613, 0.7373], ["Al", 0.7971, 0.7888, 0.9564], ["Si", 0.2428, 0.2687, 0.8016], ["O", 0.5017, 0.5668, 0.6567], ["O", 0.9851, 0.8263, 0.79], ["O", 0.918, 0.6859, 0.848], ["Al", 0.732, 0.1709, 0.9236], ["Al", 0.5193, 0.7677, 0.8654], ["O", 0.3827, 0.5667, 0.5377], ["O", 0.971, 0.163, 0.61], ["Si", 0.3786, 0.8775, 0.6744], ["Si", 0.9861, 0.8609, 0.5982], ["Si", 0.0217, 0.8463, 0.7448], ["Si", 0.5175, 0.9996, 0.7264], ["O", 0.5991, 0.6676, 0.8885], ["O", 0.7573, 0.23, 0.6845], ["Al", 0.3134, 0.102, 0.5307], ["O", 0.4317, 0.7058, 0.8316], ["O", 0.0002, 0.0187, 0.9185], ["O", 0.467, 0.0784, 0.8433], ["O", 0.0317, 0.7546, 0.5141], ["O", 0.6566, 0.7465, 0.9594], ["O", 0.2088, 0.3331, 0.7635], ["Al", 0.9642, 0.457, 0.6883], ["O", 0.4892, 0.8321, 0.5383], ["O", 0.0668, 0.731, 0.7303], ["Al", 0.7404, 0.312, 0.5705], ["Si", 0.3431, 0.6297, 0.8107], ["O", 0.1895, 0.0958, 0.9731], ["O", 0.9407, 0.5056, 0.8106], ["Si", 0.4901, 0.5476, 0.7514], ["O", 0.0819, 0.9663, 0.5026], ["O", 0.9865, 0.0646, 0.6842], ["O", 0.6283, 0.5718, 0.5525], ["O", 0.233, 0.62, 0.7018], ["Si", 0.8125, 0.334, 0.6619], ["O", 0.2493, 0.8389, 0.9227], ["Si", 0.7086, 0.8838, 0.8108], ["O", 0.1936, 0.3675, 0.5853], ["O", 0.6809, 0.0126, 0.804], ["O", 0.2792, 0.6955, 0.7755], ["Si", 0.1388, 0.4962, 0.5919], ["O", 0.7831, 0.1642, 0.5672], ["Al", 0.4693, 0.3449, 0.8233], ["O", 0.5434, 0.3543, 0.6502], ["Al", 0.6085, 0.0261, 0.8487], ["O", 0.1125, 0.905, 0.5955], ["O", 0.4998, 0.275, 0.8672], ["O", 0.899, 0.8928, 0.4764], ["Si", 0.2536, 0.2493, 0.6095], ["Si", 0.6339, 0.4848, 0.5174], ["O", 0.0091, 0.4989, 0.5946], ["Al", 0.1961, 0.2974, 0.5356], ["O", 0.5837, 0.4287, 0.8159], ["Si", 0.4959, 0.3064, 0.6095], ["O", 0.8385, 0.8653, 0.9159], ["O", 0.6908, 0.1307, 0.9722], ["O", 0.2007, 0.1605, 0.5005], ["O", 0.2978, 0.7595, 0.509], ["O", 0.6979, 0.7755, 0.5517], ["Al", 0.6564, 0.1064, 0.5886], ["O", 0.4749, 0.2416, 0.7883], ["O", 0.1742, 0.4342, 0.8909], ["O", 0.7182, 0.3882, 0.5278], ["O", 0.3467, 0.0339, 0.9143], ["O", 0.141, 0.7707, 0.6513], ["Al", 0.2885, 0.6658, 0.5508], ["O", 0.1171, 0.4325, 0.6914], ["O", 0.1264, 0.6014, 0.4696], ["O", 0.6646, 0.0949, 0.8881], ["Al", 0.5551, 0.3276, 0.9098], ["O", 0.6991, 0.317, 0.9156], ["O", 0.8459, 0.87, 0.9953], ["Si", 0.5553, 0.6893, 0.6576], ["Si", 0.9006, 0.9617, 0.6786], ["O", 0.609, 0.703, 0.6144], ["Si", 0.8984, 0.4101, 0.7817], ["O", 0.9312, 0.9074, 0.5565], ["O", 0.3495, 0.4183, 0.6729], ["O", 0.865, 0.4072, 0.9653], ["O", 0.2072, 0.5449, 0.627], ["Si", 0.3106, 0.701, 0.7298], ["O", 0.6329, 0.5379, 0.4745], ["O", 0.6393, 0.1037, 0.6377], ["O", 0.4241, 0.3342, 0.4499], ["Si", 0.363, 0.9008, 0.9263], ["O", 0.2736, 0.7547, 0.5882], ["O", 0.7132, 0.7911, 0.7777], ["Al", 0.4958, 0.2668, 0.4883], ["O", 0.1277, 0.2565, 0.8304], ["O", 0.8825, 0.1936, 0.9278], ["O", 0.433, 0.9901, 0.6893], ["O", 0.562, 0.8789, 0.7328], ["O", 0.4065, 0.9122, 0.4713], ["O", 0.4061, 0.5244, 0.7876], ["O", 0.4632, 0.7848, 0.6587], ["Si", 0.4105, 0.5248, 0.939], ["O", 0.7692, 0.43, 0.7729], ["O", 0.8188, 0.4517, 0.683], ["O", 0.2989, 0.2195, 0.8975], ["O", 0.4599, 0.8507, 0.9012], ["Si", 0.3783, 0.8708, 0.5152], ["O", 0.6065, 0.8706, 0.8445], ["O", 0.2459, 0.1846, 0.5671], ["Si", 0.9356, 0.8106, 0.8332], ["Si", 0.6944, 0.1124, 0.6802], ["O", 0.95, 0.3158, 0.6639], ["O", 0.041, 0.1296, 0.4548], ["O", 0.611, 0.5894, 0.7663], ["O", 0.3283, 0.5845, 0.9088], ["O", 0.9923, 0.1376, 0.5328], ["O", 0.3836, 0.2377, 0.6181], ["O", 0.8721, 0.6684, 0.965], ["O", 0.7999, 0.6126, 0.5966], ["O", 0.3152, 0.3399, 0.8322], ["O", 0.1031, 0.2015, 0.9075], ["O", 0.6499, 0.9102, 0.494], ["O", 0.8217, 0.876, 0.8344], ["O", 0.9183, 0.8772, 0.7146], ["O", 0.6055, 0.0937, 0.7147], ["Al", 0.0601, 0.0814, 0.7326], ["Al", 0.0618, 0.6169, 0.5163], ["Si", 0.9193, 0.1853, 0.5688], ["O", 0.6226, 0.9886, 0.5643], ["O", 0.5171, 0.4034, 0.515], ["Si", 0.8672, 0.5658, 0.8447], ["Si", 0.0028, 0.2003, 0.8164], ["O", 0.1295, 0.6468, 0.8955], ["O", 0.2527, 0.5724, 0.8376], ["O", 0.6971, 0.537, 0.9429], ["O", 0.1696, 0.2151, 0.6411], ["Al", 0.7875, 0.4341, 0.9216], ["O", 0.1651, 0.5759, 0.5516], ["Al", 0.1976, 0.3036, 0.8768], ["O", 0.9572, 0.1428, 0.8556], ["O", 0.2906, 0.1445, 0.799], ["O", 0.9582, 0.5154, 0.5104], ["Si", 0.6161, 0.8767, 0.5398]]}, "structure_after_r2scan": {"lattice_angstrom": [[12.219, 0.0, 0.0], [0.0, 12.219, 0.0], [0.0, 0.0, 33.999]], "sites_fractional": [["In", 0.9751, 0.978, 0.4308], ["In", 0.2692, 0.2529, 0.4381], ["In", 0.988, 0.4934, 0.4452], ["In", 0.2235, 0.7141, 0.454], ["In", 0.5268, 0.0138, 0.464], ["In", 0.7509, 0.2552, 0.4501], ["In", 0.5044, 0.4791, 0.4379], ["In", 0.7482, 0.8045, 0.457], ["As", 0.119, 0.3693, 0.4033], ["As", 0.3848, 0.1027, 0.4051], ["As", 0.1298, 0.8555, 0.4041], ["As", 0.371, 0.6212, 0.407], ["As", 0.639, 0.3656, 0.3966], ["As", 0.8485, 0.1208, 0.3991], ["As", 0.6151, 0.8863, 0.4047], ["As", 0.8573, 0.636, 0.4116], ["In", 0.9924, 0.241, 0.3594], ["In", 0.2487, 0.9946, 0.3599], ["In", 0.9922, 0.7401, 0.3604], ["In", 0.2482, 0.4984, 0.3593], ["In", 0.4943, 0.2409, 0.3595], ["In", 0.737, 0.9899, 0.3552], ["In", 0.4972, 0.7486, 0.3609], ["In", 0.7557, 0.5078, 0.3589], ["As", 0.125, 0.125, 0.3145], ["As", 0.375, 0.375, 0.3145], ["As", 0.125, 0.625, 0.3145], ["As", 0.375, 0.875, 0.3145], ["As", 0.625, 0.125, 0.3145], ["As", 0.875, 0.375, 0.3145], ["As", 0.625, 0.625, 0.3145], ["As", 0.875, 0.875, 0.3145], ["In", 0.0, 0.0, 0.2695], ["In", 0.25, 0.25, 0.2695], ["In", 0.0, 0.5, 0.2695], ["In", 0.25, 0.75, 0.2695], ["In", 0.5, 0.0, 0.2695], ["In", 0.75, 0.25, 0.2695], ["In", 0.5, 0.5, 0.2695], ["In", 0.75, 0.75, 0.2695], ["As", 0.125, 0.375, 0.2246], ["As", 0.375, 0.125, 0.2246], ["As", 0.125, 0.875, 0.2246], ["As", 0.375, 0.625, 0.2246], ["As", 0.625, 0.375, 0.2246], ["As", 0.875, 0.125, 0.2246], ["As", 0.625, 0.875, 0.2246], ["As", 0.875, 0.625, 0.2246], ["In", 0.0, 0.25, 0.1797], ["In", 0.25, 0.0, 0.1797], ["In", 0.0, 0.75, 0.1797], ["In", 0.25, 0.5, 0.1797], ["In", 0.5, 0.25, 0.1797], ["In", 0.75, 0.0, 0.1797], ["In", 0.5, 0.75, 0.1797], ["In", 0.75, 0.5, 0.1797], ["As", 0.125, 0.125, 0.1348], ["As", 0.375, 0.375, 0.1348], ["As", 0.125, 0.625, 0.1348], ["As", 0.375, 0.875, 0.1348], ["As", 0.625, 0.125, 0.1348], ["As", 0.875, 0.375, 0.1348], ["As", 0.625, 0.625, 0.1348], ["As", 0.875, 0.875, 0.1348], ["In", 0.0053, 0.0001, 0.0897], ["In", 0.2475, 0.2546, 0.0859], ["In", 0.0084, 0.4879, 0.0913], ["In", 0.2475, 0.7539, 0.0914], ["In", 0.4947, 0.0053, 0.0922], ["In", 0.7413, 0.2623, 0.088], ["In", 0.503, 0.4963, 0.0865], ["In", 0.7428, 0.7566, 0.091], ["As", 0.1121, 0.3718, 0.0366], ["As", 0.3918, 0.1345, 0.0441], ["As", 0.1241, 0.8724, 0.0456], ["As", 0.3786, 0.6394, 0.0479], ["As", 0.6346, 0.3862, 0.0357], ["As", 0.8845, 0.1412, 0.0473], ["As", 0.6169, 0.8835, 0.0476], ["As", 0.8878, 0.6325, 0.0574], ["In", 0.9456, 0.2733, 0.9896], ["In", 0.2684, 0.9905, 0.0087], ["In", 0.9913, 0.7459, 0.0017], ["In", 0.2276, 0.535, 0.0069], ["In", 0.5455, 0.2133, 0.9952], ["In", 0.7597, 0.0065, 0.0104], ["In", 0.4932, 0.7697, 0.9989], ["In", 0.7939, 0.5359, 0.9992], ["O", 0.0844, 0.1927, 0.7118], ["Al", 0.4263, 0.1559, 0.8915], ["O", 0.309, 0.3459, 0.5227], ["O", 0.7727, 0.9931, 0.6804], ["Al", 0.0999, 0.323, 0.7296], ["O", 0.4227, 0.138, 0.5081], ["Si", 0.0693, 0.0858, 0.501], ["Si", 0.2017, 0.8157, 0.6201], ["O", 0.5802, 0.2299, 0.5838], ["O", 0.8876, 0.34, 0.4748], ["O", 0.4921, 0.6213, 0.9579], ["O", 0.4346, 0.3916, 0.5876], ["Si", 0.6837, 0.6493, 0.583], ["O", 0.033, 0.8174, 0.9442], ["Si", 0.2122, 0.5512, 0.8868], ["O", 0.9796, 0.7116, 0.597], ["O", 0.1442, 0.6645, 0.9809], ["O", 0.497, 0.4493, 0.9178], ["Si", 0.9633, 0.8872, 0.9121], ["O", 0.7384, 0.5715, 0.8282], ["O", 0.289, 0.8955, 0.6421], ["O", 0.0933, 0.9377, 0.7429], ["Al", 0.1493, 0.7348, 0.9347], ["O", 0.7586, 0.3271, 0.62], ["Si", 0.4169, 0.119, 0.7993], ["O", 0.3955, 0.8985, 0.9747], ["Si", 0.6737, 0.4972, 0.7972], ["Al", 0.2215, 0.1213, 0.9272], ["O", 0.3504, 0.4549, 0.9764], ["O", 0.423, 0.6301, 0.7295], ["O", 0.0151, 0.1167, 0.7815], ["Si", 0.4748, 0.4341, 0.6785], ["O", 0.0071, 0.8599, 0.8681], ["Al", 0.0849, 0.6659, 0.6873], ["O", 0.073, 0.3295, 0.5167], ["Al", 0.2289, 0.4819, 0.6753], ["Si", 0.9802, 0.8623, 0.5156], ["O", 0.9153, 0.8883, 0.6368], ["Si", 0.6119, 0.6364, 0.9341], ["O", 0.9778, 0.578, 0.6682], ["O", 0.5125, 0.4332, 0.725], ["Si", 0.3975, 0.424, 0.5438], ["O", 0.4445, 0.0267, 0.7682], ["O", 0.9117, 0.2914, 0.8057], ["O", 0.497, 0.211, 0.936], ["O", 0.6099, 0.1814, 0.4752], ["Al", 0.9274, 0.5928, 0.6171], ["O", 0.3014, 0.802, 0.7133], ["Al", 0.0237, 0.1758, 0.6597], ["O", 0.313, 0.9499, 0.5413], ["Si", 0.9793, 0.1358, 0.9032], ["O", 0.8923, 0.3012, 0.5554], ["O", 0.6366, 0.6902, 0.696], ["O", 0.8555, 0.4815, 0.8835], ["Si", 0.9468, 0.3667, 0.5171], ["O", 0.9712, 0.3963, 0.7423], ["Al", 0.6266, 0.7431, 0.7426], ["Al", 0.7941, 0.7849, 0.9581], ["Si", 0.2341, 0.2596, 0.8023], ["O", 0.5024, 0.5513, 0.6592], ["O", 0.9761, 0.8153, 0.7918], ["O", 0.9118, 0.679, 0.8509], ["Al", 0.7277, 0.1668, 0.9239], ["Al", 0.5144, 0.7637, 0.8657], ["O", 0.3769, 0.5512, 0.5407], ["O", 0.9591, 0.1453, 0.6122], ["Si", 0.3702, 0.8588, 0.6771], ["Si", 0.9819, 0.8422, 0.599], ["Si", 0.0122, 0.8345, 0.7466], ["Si", 0.5093, 0.9786, 0.7302], ["O", 0.5948, 0.6656, 0.8895], ["O", 0.7468, 0.2108, 0.6867], ["Al", 0.308, 0.0859, 0.532], ["O", 0.4287, 0.6968, 0.8322], ["O", 0.9978, 0.0145, 0.9195], ["O", 0.4637, 0.0763, 0.8443], ["O", 0.0286, 0.741, 0.5146], ["O", 0.6536, 0.7423, 0.9607], ["O", 0.2025, 0.322, 0.7634], ["Al", 0.9554, 0.4402, 0.6885], ["O", 0.4844, 0.8141, 0.54], ["O", 0.0576, 0.7191, 0.7322], ["Al", 0.7311, 0.2959, 0.5726], ["Si", 0.3394, 0.6183, 0.813], ["O", 0.1869, 0.0964, 0.9742], ["O", 0.9366, 0.5007, 0.8108], ["Si", 0.4842, 0.5338, 0.7535], ["O", 0.0774, 0.9521, 0.5048], ["O", 0.9777, 0.0489, 0.686], ["O", 0.6192, 0.5549, 0.5571], ["O", 0.2188, 0.6026, 0.7044], ["Si", 0.8023, 0.3153, 0.6641], ["O", 0.2449, 0.8365, 0.9258], ["Si", 0.7055, 0.8782, 0.8118], ["O", 0.1871, 0.3493, 0.5877], ["O", 0.6793, 0.0072, 0.8047], ["O", 0.2705, 0.6774, 0.7778], ["Si", 0.1347, 0.4791, 0.5937], ["O", 0.773, 0.1484, 0.5694], ["Al", 0.4598, 0.345, 0.8224], ["O", 0.5361, 0.3386, 0.6529], ["Al", 0.605, 0.0224, 0.8488], ["O", 0.1078, 0.8874, 0.5971], ["O", 0.4908, 0.2758, 0.8667], ["O", 0.8941, 0.8809, 0.4781], ["Si", 0.2459, 0.2316, 0.6118], ["Si", 0.6254, 0.4708, 0.5211], ["O", 0.0051, 0.4801, 0.5979], ["Al", 0.1903, 0.2791, 0.5374], ["O", 0.5814, 0.4205, 0.8151], ["Si", 0.4864, 0.2902, 0.6125], ["O", 0.8353, 0.8642, 0.9184], ["O", 0.6887, 0.1282, 0.9729], ["O", 0.1927, 0.1452, 0.5038], ["O", 0.2925, 0.7446, 0.5113], ["O", 0.6921, 0.7582, 0.5538], ["Al", 0.6458, 0.0904, 0.5906], ["O", 0.4613, 0.2382, 0.7886], ["O", 0.1696, 0.4283, 0.8945], ["O", 0.7108, 0.3741, 0.5303], ["O", 0.3413, 0.0309, 0.915], ["O", 0.1334, 0.7526, 0.6531], ["Al", 0.2825, 0.6503, 0.553], ["O", 0.1097, 0.4145, 0.6903], ["O", 0.1205, 0.5859, 0.472], ["O", 0.6612, 0.0901, 0.8884], ["Al", 0.5514, 0.3243, 0.9089], ["O", 0.6951, 0.3127, 0.9159], ["O", 0.8415, 0.8638, 0.998], ["Si", 0.5514, 0.6757, 0.6605], ["Si", 0.8939, 0.9451, 0.6792], ["O", 0.6082, 0.6925, 0.6181], ["Si", 0.8943, 0.4048, 0.782], ["O", 0.9259, 0.8899, 0.5579], ["O", 0.3462, 0.4092, 0.6788], ["O", 0.8601, 0.4031, 0.9661], ["O", 0.2067, 0.5278, 0.628], ["Si", 0.2987, 0.6822, 0.7316], ["O", 0.6242, 0.5274, 0.4788], ["O", 0.6243, 0.0884, 0.6398], ["O", 0.4207, 0.3278, 0.4525], ["Si", 0.3589, 0.8986, 0.927], ["O", 0.2691, 0.7376, 0.5909], ["O", 0.7137, 0.7847, 0.7792], ["Al", 0.4903, 0.2542, 0.4901], ["O", 0.1191, 0.25, 0.831], ["O", 0.879, 0.1885, 0.9293], ["O", 0.4257, 0.9698, 0.693], ["O", 0.5428, 0.8559, 0.7408], ["O", 0.403, 0.898, 0.4734], ["O", 0.4034, 0.5092, 0.7912], ["O", 0.4544, 0.7663, 0.6615], ["Si", 0.4095, 0.519, 0.9417], ["O", 0.7659, 0.4281, 0.7726], ["O", 0.8097, 0.433, 0.6852], ["O", 0.2943, 0.2169, 0.8984], ["O", 0.4532, 0.8454, 0.9015], ["Si", 0.3743, 0.855, 0.517], ["O", 0.6006, 0.8667, 0.8447], ["O", 0.245, 0.1685, 0.5694], ["Si", 0.9287, 0.803, 0.8353], ["Si", 0.685, 0.0926, 0.6814], ["O", 0.9398, 0.2973, 0.6659], ["O", 0.0322, 0.1176, 0.4579], ["O", 0.6025, 0.5877, 0.7682], ["O", 0.321, 0.5791, 0.914], ["O", 0.9834, 0.1207, 0.5352], ["O", 0.3746, 0.2228, 0.6232], ["O", 0.868, 0.664, 0.9664], ["O", 0.7947, 0.5966, 0.5987], ["O", 0.303, 0.3337, 0.8333], ["O", 0.0982, 0.1976, 0.9084], ["O", 0.6452, 0.8945, 0.4963], ["O", 0.8156, 0.8697, 0.8374], ["O", 0.9085, 0.8646, 0.7166], ["O", 0.6031, 0.066, 0.7175], ["Al", 0.0492, 0.069, 0.7345], ["Al", 0.0561, 0.6028, 0.5187], ["Si", 0.9096, 0.1691, 0.5708], ["O", 0.6157, 0.9709, 0.5668], ["O", 0.5104, 0.3879, 0.5185], ["Si", 0.863, 0.5588, 0.8453], ["Si", 0.9945, 0.1947, 0.8174], ["O", 0.1257, 0.643, 0.8974], ["O", 0.2533, 0.5624, 0.8417], ["O", 0.6941, 0.5334, 0.9433], ["O", 0.1596, 0.1945, 0.6422], ["Al", 0.7832, 0.4298, 0.9223], ["O", 0.159, 0.5601, 0.5538], ["Al", 0.1961, 0.3016, 0.8763], ["O", 0.9486, 0.1393, 0.8571], ["O", 0.2826, 0.1356, 0.8017], ["O", 0.9519, 0.5021, 0.5141], ["Si", 0.6107, 0.8596, 0.5417]]}, "definitions": "The barrier for holes is the channel's valence edge less the insulator's, and that for electrons is the insulator's conduction edge less the channel's. By our own rule, the glass's valence edge passes over one filled level for every 20 anions, which in oxides usually puts it 0.2 to 0.7 eV under the highest, and with nitrogen can put it further. Its conduction edge passes over up to as many empty levels that are spread over fewer than ten atoms.", "run_times": ["r²SCAN and HSE06 on the channel's crystal in our DFT code (8 atoms): 52 s on 16 vCPUs (AMD EPYC).", "melt, quench and vibrations of the glass with PET-MAD, 6 runs (112 atoms): 2,626 to 3,510 s each on 4 vCPUs (AMD EPYC).", "r²SCAN relaxation of the glass in our DFT code, 6 runs (112 atoms): 91 to 248 s each on 16 vCPUs (AMD EPYC, Intel Xeon).", "levels of the glass in our DFT code, once with HSE06 and twice with dielectric-dependent PBE0, 6 runs (112 atoms): 170 to 353 s each on 16 vCPUs (AMD EPYC, Intel Xeon).", "melt and quench of the insulator on the channel with PET-MAD, 10 runs (282 atoms): 1,444 to 2,206 s each on 16 vCPUs (AMD EPYC).", "r²SCAN relaxation of the stack in our DFT code, 10 runs (282 atoms): 277 to 1,041 s each on 16 vCPUs (AMD EPYC, Intel Xeon)."]}